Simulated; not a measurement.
{"material": "amorphous SiO₂/largely crystalline HfO₂ with an oxide layer of 75% Li and 25% Y", "family": "dipole layers between amorphous silica and largely crystalline hafnia", "design": {"dopant": "Y", "codopant": "Li", "share": 75}, "added_cations_1e14_per_cm2": {"Li": 5.44, "Y": 1.81}, "method": "Learned potentials made this structure. NEP89 quenched the two films, and PET-MAD relaxed them, and then, with every mass set to 25 u, melted the middle of the stack at 5000 K, held it at 3200 K for 4.5 ps, cooled it to 1400 K in 9 ps and then to 100 K, and relaxed it. r²SCAN at 500 eV (PAW, Γ point, dipole correction) then relaxed it for up to 12 steps, towards 0.12 eV/Å. Atoms tagged 0 stayed where the potentials put them, and those tagged 2 moved as one body. The undoped stacks' and crystalline oxides' values were calculated beforehand in the DFT code, with the same PAW files. A threshold shift is the vacuum step of a blank, which is the same stack with a layer of HfO₂, less this stack's.", "check_against_measurements": "This method missed its check: for six elements, differences between mean shifts were 0.32 V off, where 0.25 was allowed and predicting no change gives 0.44. That supports a large change's direction, and not its size. The other quantities are unchecked. No measured shift was compared for Li. Measured with Y alone, in other stacks: −0.14 V for 0.1 nm of its oxide, and −0.22 V for 0.7 nm (Zheng et al., IEEE Transactions on Electron Devices, 2022).", "limits": "There is no silicon channel, gate metal or fixed charge, and the layer was put at the interface by hand. The potentials have no explicit long-range electrostatics. PET-MAD's energies favour large dipoles more than r²SCAN's do, so it probably exaggerates differences between layers. The slab's free faces can set its gap. The melt's height is fixed by an assumed volume for each oxide, which the added thickness mostly repeats.", "note": "This is one small glass. Its step scatters from glass to glass by 0.6 to 1.2 V, depending on the layer, so only the mean of many is a prediction. A state's shares are as the DFT code divides it among the atoms, and another division would give other shares.", "zero_of_the_shifts": "The blank only adds HfO₂ to HfO₂, which should shift nothing, yet its vacuum step lies 0.26 ± 0.05 V from that of the stack with no layer, for an unknown cause. So the zero of these shifts is unsure by about that much, and those from the blank were mostly more negative than the measured ones.", "threshold_shift_of_all_cells_V": {"mean": -0.751, "standard_error": 0.082, "cells": 127, "mean_from_the_stack_with_no_layer": -0.49}, "r2SCAN": {"vacuum_step_hafnia_less_silica_eV": -0.564, "slab_gap_eV": 4.219, "highest_filled_state_shares": {"O": 0.93, "Si": 0.01, "Hf": 0.04, "Li": 0.02, "Y": 0.01}, "lowest_empty_state_shares": {"O": 0.39, "Si": 0.0, "Hf": 0.61, "Li": 0.0, "Y": 0.0}, "threshold_shift_V": -0.32, "largest_force_left_eV_per_angstrom": 0.118, "dopants": {"Li": {"effective_coordination_number": 2.92, "oxygen_bond_angstrom": 1.92, "share_of_its_oxygens_on_Si": 0.72, "share_of_its_oxygens_on_Hf": 0.33}, "Y": {"effective_coordination_number": 4.58, "oxygen_bond_angstrom": 2.225, "share_of_its_oxygens_on_Si": 0.6, "share_of_its_oxygens_on_Hf": 0.4}}, "Si_O_Si_bridges": 43, "oxygens_on_one_Si": 10, "O_O_bonds": 0}, "structure_from_the_learned_potentials": {"cell_angstrom": [10.5, 10.5, 28.0], "elements": "O Si O O O O Si O O O Si O O Si O O Si Si Si O O Si O O O Si Si O Si O O O Si O O Si Si O O Si O Si O Si O O O O Si Si O O Si O O Si O O Si O O O O O O O Si O O O Si O O O Hf O O O O O Hf O O Hf O O Hf O O O Hf O O O Hf O O O Hf O Hf O O O O O O O O O O O Hf O O Hf Hf Hf O O Hf O O Hf Hf Hf Hf Hf Hf Hf O O O Hf Hf Hf O O O O O O Hf O O Li O Li O Li O Y Li Li Y Li O O", "tags": "01001000101100110111010010110011010010011000100000010010000101110110111111221222111211221221211221211122211212222211212222212122211111112111121211111111111111", "positions_angstrom": [[7.891, 5.193, 6.432], [7.9, 1.47, 11.522], [6.822, 0.282, 8.162], [1.609, 0.13, 8.113], [1.975, 1.637, 10.319], [0.536, 1.276, 5.991], [8.693, 3.921, 7.096], [8.406, 7.182, 8.133], [3.55, 0.511, 12.054], [0.491, 7.145, 8.026], [8.966, 4.688, 10.201], [7.906, 1.92, 9.941], [2.058, 3.404, 5.482], [9.74, 7.282, 9.072], [9.701, 6.187, 10.229], [6.909, 8.85, 10.166], [4.563, 2.6, 8.371], [4.249, 7.034, 15.592], [3.496, 4.036, 10.926], [2.919, 5.246, 9.951], [5.439, 8.671, 7.865], [10.095, 10.183, 10.447], [3.94, 5.146, 5.344], [1.858, 6.798, 5.753], [3.51, 7.837, 9.959], [4.308, 0.776, 6.042], [6.026, 5.46, 10.884], [1.057, 9.991, 11.206], [6.03, 9.64, 9.016], [7.02, 7.79, 5.959], [5.414, 9.215, 12.244], [7.86, 8.382, 12.865], [7.302, 1.797, 8.428], [9.819, 8.767, 9.728], [4.41, 7.724, 5.598], [0.564, 7.515, 6.429], [6.694, 8.333, 11.756], [9.622, 7.086, 5.802], [4.414, 2.258, 5.293], [1.979, 0.773, 11.723], [8.917, 0.118, 11.494], [1.221, 1.483, 8.915], [6.127, 2.892, 8.468], [3.434, 6.524, 6.079], [7.465, 4.718, 10.794], [3.928, 3.719, 7.416], [5.436, 10.142, 5.685], [4.317, 1.161, 7.634], [8.194, 6.815, 6.553], [3.628, 3.622, 5.827], [8.135, 2.38, 7.144], [3.208, 8.536, 18.895], [0.884, 2.815, 6.411], [3.536, 6.479, 7.689], [10.234, 0.953, 9.39], [1.424, 10.497, 6.491], [8.848, 4.271, 8.657], [2.868, 0.084, 5.754], [5.616, 8.594, 6.248], [10.106, 3.91, 10.98], [0.703, 9.109, 6.172], [6.292, 6.761, 11.778], [2.287, 3.825, 11.947], [4.866, 10.396, 9.906], [10.112, 3.799, 6.323], [4.032, 2.868, 9.882], [3.827, 6.475, 9.275], [1.507, 2.741, 7.928], [5.375, 5.876, 9.467], [3.314, 5.716, 15.486], [5.035, 0.104, 11.546], [3.641, 8.383, 16.259], [1.484, 0.777, 16.876], [6.621, 0.855, 19.068], [10.081, 0.576, 21.177], [8.333, 9.96, 20.89], [10.135, 0.851, 18.956], [6.581, 9.638, 22.702], [8.332, 7.237, 20.698], [8.329, 1.987, 20.691], [10.065, 4.56, 16.695], [4.742, 3.678, 16.954], [10.094, 3.403, 18.513], [4.83, 8.491, 22.279], [5.316, 6.528, 16.823], [1.055, 8.87, 17.56], [1.33, 8.493, 22.283], [1.33, 4.714, 20.893], [6.308, 1.097, 11.817], [4.83, 9.961, 20.888], [8.33, 3.238, 22.277], [6.54, 5.999, 19.005], [8.331, 4.712, 20.891], [1.12, 5.906, 17.114], [8.215, 7.247, 18.568], [3.082, 1.946, 22.646], [3.085, 7.197, 22.655], [10.042, 6.475, 19.097], [6.58, 5.826, 21.182], [6.855, 8.999, 15.709], [10.077, 10.22, 16.994], [8.297, 0.907, 17.0], [4.828, 4.713, 20.892], [6.577, 7.198, 22.65], [6.58, 1.946, 22.645], [3.13, 5.971, 18.849], [3.024, 3.238, 18.743], [4.827, 7.238, 20.695], [5.1, 7.136, 14.257], [4.828, 1.987, 20.691], [10.077, 1.944, 22.65], [1.33, 9.962, 20.89], [3.08, 0.576, 21.176], [1.327, 7.24, 20.7], [3.006, 0.761, 19.048], [8.32, 2.257, 18.52], [8.332, 8.49, 22.281], [2.881, 4.626, 17.165], [3.079, 9.639, 22.703], [1.327, 1.989, 20.693], [4.829, 3.238, 22.277], [10.082, 9.637, 22.706], [10.078, 7.195, 22.659], [1.397, 7.232, 18.578], [10.08, 5.828, 21.185], [1.292, 2.159, 18.485], [1.329, 3.24, 22.279], [6.582, 0.575, 21.175], [3.079, 5.828, 21.183], [6.772, 10.068, 17.297], [10.069, 10.092, 15.089], [1.374, 3.403, 16.72], [8.24, 3.531, 16.795], [6.57, 4.716, 17.018], [4.836, 7.357, 18.645], [4.836, 2.166, 18.519], [6.58, 4.386, 22.704], [6.379, 8.574, 18.616], [8.349, 6.141, 16.872], [9.966, 4.221, 14.75], [6.554, 3.307, 18.645], [10.08, 4.385, 22.707], [2.972, 9.943, 17.466], [3.078, 4.386, 22.706], [8.733, 8.956, 17.784], [8.045, 3.602, 14.612], [6.674, 4.923, 15.009], [1.159, 5.053, 10.67], [8.517, 2.391, 12.679], [5.023, 5.142, 13.956], [1.257, 1.358, 13.019], [0.171, 3.244, 12.934], [8.939, 9.806, 13.619], [1.072, 0.54, 14.702], [7.198, 7.181, 14.712], [2.989, 9.418, 9.444], [4.898, 4.552, 11.686], [4.823, 0.502, 17.182]]}, "structure_after_r2SCAN": {"cell_angstrom": [10.5, 10.5, 28.0], "elements": "O Si O O O O Si O O O Si O O Si O O Si Si Si O O Si O O O Si Si O Si O O O Si O O Si Si O O Si O Si O Si O O O O Si Si O O Si O O Si O O Si O O O O O O O Si O O O Si O O O Hf O O O O O Hf O O Hf O O Hf O O O Hf O O O Hf O O O Hf O Hf O O O O O O O O O O O Hf O O Hf Hf Hf O O Hf O O Hf Hf Hf Hf Hf Hf Hf O O O Hf Hf Hf O O O O O O Hf O O Li O Li O Li O Y Li Li Y Li O O", "tags": "01001000101100110111010010110011010010011000100000010010000101110110111111221222111211221221211221211122211212222211212222212122211111112111121211111111111111", "positions_angstrom": [[7.891, 5.193, 6.432], [7.904, 1.429, 11.489], [6.822, 0.282, 8.162], [1.609, 0.13, 8.113], [1.971, 1.623, 10.319], [0.536, 1.276, 5.991], [8.693, 3.921, 7.096], [8.406, 7.182, 8.133], [3.559, 0.458, 12.037], [0.491, 7.145, 8.026], [9.006, 4.675, 10.197], [7.912, 1.912, 9.928], [2.058, 3.404, 5.482], [9.74, 7.282, 9.072], [9.711, 6.186, 10.227], [6.933, 8.821, 10.094], [4.563, 2.6, 8.371], [3.961, 6.557, 15.129], [3.489, 4.002, 10.879], [2.932, 5.231, 9.926], [5.439, 8.671, 7.865], [10.107, 10.172, 10.42], [3.94, 5.146, 5.344], [1.858, 6.798, 5.753], [3.643, 7.796, 9.972], [4.308, 0.776, 6.042], [6.037, 5.367, 10.797], [1.072, 9.963, 11.166], [6.03, 9.64, 9.016], [7.02, 7.79, 5.959], [5.489, 9.185, 12.217], [7.914, 8.127, 12.653], [7.302, 1.797, 8.428], [9.822, 8.766, 9.703], [4.41, 7.724, 5.598], [0.564, 7.515, 6.429], [6.695, 8.253, 11.636], [9.622, 7.086, 5.802], [4.414, 2.258, 5.293], [1.991, 0.743, 11.704], [8.892, 0.06, 11.443], [1.221, 1.483, 8.915], [6.127, 2.892, 8.468], [3.434, 6.524, 6.079], [7.509, 4.691, 10.806], [3.928, 3.719, 7.416], [5.436, 10.142, 5.685], [4.317, 1.161, 7.634], [8.194, 6.815, 6.553], [3.628, 3.622, 5.827], [8.135, 2.38, 7.144], [2.9, 8.125, 18.447], [0.884, 2.815, 6.411], [3.536, 6.479, 7.689], [10.232, 0.953, 9.382], [1.424, 10.497, 6.491], [8.848, 4.271, 8.657], [2.868, 0.084, 5.754], [5.616, 8.594, 6.248], [10.164, 3.897, 10.943], [0.703, 9.109, 6.172], [6.191, 6.714, 11.634], [2.314, 3.815, 11.931], [4.873, 10.378, 9.911], [10.112, 3.799, 6.323], [4.001, 2.817, 9.86], [3.876, 6.434, 9.258], [1.507, 2.741, 7.928], [5.396, 5.745, 9.366], [3.04, 5.229, 14.942], [5.056, 0.07, 11.547], [3.353, 7.87, 15.878], [1.232, 0.399, 16.423], [6.327, 0.405, 18.562], [9.782, 0.114, 20.665], [8.034, 9.497, 20.378], [9.84, 0.427, 18.45], [6.282, 9.175, 22.189], [8.033, 6.774, 20.186], [8.03, 1.524, 20.178], [9.751, 4.343, 16.462], [4.45, 3.189, 16.448], [9.814, 2.99, 18.134], [4.531, 8.028, 21.767], [4.974, 6.006, 16.374], [0.762, 8.473, 17.099], [1.03, 8.03, 21.77], [1.03, 4.251, 20.38], [6.314, 1.082, 11.805], [4.531, 9.498, 20.375], [8.031, 2.775, 21.764], [6.241, 5.563, 18.506], [8.032, 4.249, 20.378], [0.944, 5.566, 16.603], [7.877, 6.855, 18.084], [2.782, 1.482, 22.134], [2.786, 6.734, 22.143], [9.734, 5.946, 18.502], [6.281, 5.363, 20.669], [6.519, 8.505, 15.273], [9.796, 9.823, 16.554], [7.993, 0.5, 16.49], [4.529, 4.25, 20.379], [6.278, 6.735, 22.137], [6.28, 1.483, 22.132], [2.845, 5.539, 18.371], [2.742, 2.816, 18.25], [4.527, 6.775, 20.183], [4.852, 6.702, 13.836], [4.529, 1.524, 20.178], [9.778, 1.481, 22.137], [1.031, 9.499, 20.377], [2.781, 0.114, 20.663], [1.028, 6.777, 20.188], [2.728, 0.33, 18.555], [8.029, 1.83, 18.031], [8.033, 8.027, 21.769], [2.609, 4.204, 16.677], [2.78, 9.176, 22.19], [1.028, 1.526, 20.18], [4.53, 2.775, 21.764], [9.783, 9.174, 22.193], [9.778, 6.732, 22.146], [1.129, 6.832, 18.093], [9.781, 5.365, 20.672], [1.003, 1.765, 18.011], [1.029, 2.777, 21.766], [6.283, 0.112, 20.662], [2.78, 5.365, 20.671], [6.484, 9.64, 16.798], [9.933, 9.803, 14.664], [1.04, 3.045, 16.272], [7.997, 3.17, 16.401], [6.256, 4.26, 16.564], [4.517, 6.939, 18.141], [4.539, 1.706, 18.012], [6.28, 3.923, 22.192], [6.074, 8.136, 18.114], [8.001, 5.793, 16.386], [9.691, 4.236, 14.501], [6.242, 2.854, 18.172], [9.78, 3.922, 22.194], [2.678, 9.517, 16.995], [2.779, 3.923, 22.194], [8.438, 8.55, 17.305], [7.89, 3.324, 14.213], [6.4, 4.483, 14.569], [1.19, 5.097, 10.722], [8.542, 2.354, 12.608], [4.727, 4.686, 13.604], [1.258, 1.335, 12.978], [0.193, 3.238, 12.922], [8.918, 9.526, 13.242], [0.888, 0.374, 14.513], [6.983, 6.716, 14.285], [3.003, 9.363, 9.521], [4.929, 4.444, 11.593], [4.525, 0.045, 16.68]]}, "run_times": ["melt and quench of 2 cells with the learned potential PET-MAD, 64 runs (158 atoms): 1,985 to 5,179 s each on 4 vCPUs (AMD EPYC, Intel Xeon).", "r²SCAN relaxation, 127 runs (158 atoms): 90 to 595 s each on 16 vCPUs (AMD EPYC, Intel Xeon).", "HSE06 single point, 4 runs (158 atoms): 403 to 1,016 s each on 16 vCPUs (AMD EPYC, Intel Xeon)."]}